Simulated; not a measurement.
{"material": "I4/mcm Fe₂B(101) on I4/mmm HfH₂(112)", "family": "joints between two conductors", "design": {"substrate": "HfH2", "film": "Fe2B", "fit": 1}, "method": "One abrupt interface between two stoichiometric slabs in vacuum, at 0 K, with the film strained to the substrate. Indices are on the axes of each space group's standard setting. Each crystal was relaxed beforehand in r²SCAN+rVV10 in VASP. The learned potential PET-MAD ranked its faces and endings, and with D3 chose the arrangement, and but for magnetic metals and some other magnets set the film's thinning and inner displacements and each slab's far face, which DFT holds as they are. r²SCAN+rVV10 in our DFT code (PAW, 480 eV, dipole correction) relaxed up to 6 Å on each side of the interface, and the same atoms of each slab alone, for up to three pairs of endings. The values are those of the pair with the highest work of separation less the cost of its two cuts, which is the potential's less what the bare slabs gain in DFT.", "check_against_measurements": {"summary": "The works were compared with published values for 30 pairs. The 6 pairs of solid elements, whose values rest on estimated surface energies, were 0.27 J/m² off (root mean square), but the 24 of a metal on a carbide, nitride or boride, mostly measured as liquid drops and then raised by 28% (the median by which the solid metals' calculated surface energies exceed their liquids' measured surface tensions), were 1.3 J/m² too high on average, and their differences hardly beat predicting none (1.15 against 1.26 J/m²). The work functions of 41 faces, nearly all of elements, were 0.31 eV off, and 0.11 eV too low on average. Works between other compounds, and the distance, are unchecked. About a fifth of the library was added after this comparison: most of its magnets, ordered alloys and semimetals, every crystal of over 24 atoms, and those with Pr, Nd or a noble gas.", "properties": {"work of separation": {"bar": "missed, with an error in a change of 1.18 J/m², against a bar of 0.45 and 1.44 for predicting no change", "least_change_taken_as_resolved": "1.45 J/m²"}, "contact potential": {"bar": "missed, with an error in a change of 0.41 eV, against a bar of 0.30 and 0.82 for predicting no change", "least_change_taken_as_resolved": "0.45 eV"}}}, "warnings": ["Nothing tests how far the two crystals would react in time, or whether this interface could be grown. Other faces, endings or oxygen contents can give very different values."], "substrate": {"formula": "HfH2", "space_group": "I4/mmm", "lattice_lengths_A": [3.45, 3.45, 4.309], "face": "(112)", "cells_in_the_ending": 1, "outer_planes_before_relaxing": "HfH₂, HfH₂ at 1.6 Å", "on_the_relaxed_bare_face": "each element's outermost atom lies at a depth of 0.0 Å for H and 0.3 Å for Hf", "bare_work_function_eV": 3.39}, "film": {"formula": "Fe2B", "space_group": "I4/mcm", "lattice_lengths_A": [5.081, 5.081, 4.226], "face": "(101)", "cells_in_the_ending": 1, "outer_planes_before_relaxing": "FeB, Fe at 0.5 Å, FeB at 1.8 Å, Fe at 2.2 Å", "on_the_relaxed_bare_face": "each element's outermost atom lies at a depth of 0.0 Å for Fe and 0.4 Å for B", "note": "The lattice lengths are the unstrained crystal's, and the bare levels the strained film's.", "bare_work_function_eV": 4.22}, "fit": "2 cells of Fe₂B(101) on 2 of HfH₂(112), with [010] along [1-10], in 31.8 Å² and 84 atoms; the film is strained by −1.5% and −4.0% in the plane and +3.0% along its normal", "values": {"work_of_separation_J_per_m2": 3.44, "shortest_distance_across_A": 1.74, "contact_potential_eV": 0.82}, "standard_errors": {}, "definitions": {"work_of_separation_J_per_m2": "The energy to part the interface into two relaxed slabs, with the film still strained.", "shortest_distance_across_A": "The shortest distance between an atom of the substrate and one of the film.", "contact_potential_eV": "The film's work function less the substrate's, on the bare faces that join."}, "search": ["the learned potential PET-MAD, with D3's dispersion, relaxed 32 placings, and has a work of separation of 4.33 J/m² for this one", "HfH₂ ends, before relaxing and in one cell of its face, in HfH₂, HfH₂ at 1.6 Å", "Fe₂B ends, before relaxing and in one cell of its face, in FeB, Fe at 0.5 Å, FeB at 1.8 Å, Fe at 2.2 Å", "the potential has no spin, and was given Cr in place of Fe", "in the search, ferromagnetic Fe₂B kept its bulk's structure throughout"], "other_endings": [], "bonding": "shortest distance across 1.74 Å (Fe–H, the film's atom first); contacts within 1.17 times their covalent radii and 0.7 Å of both atoms' shortest: Fe–H 6.3 per nm² at 1.74 Å, B–Hf 6.3 per nm² at 2.35–2.51 Å, Fe–Hf 6.3 per nm² at 2.87–3.13 Å", "structure": {"cell_A": [[0.0, 4.879, 0.0], [-6.51, 0.0, 0.0], [0.0, 0.0, 35.84]], "symbols": "Hf H H Hf H H Hf H H Hf H H Hf H H Hf H H Hf H H Hf H H Hf H H Hf H H Hf H H Hf H H Hf H H Hf H H Fe B Fe Fe B Fe Fe B Fe Fe B Fe Fe B Fe Fe B Fe Fe B Fe Fe B Fe Fe B Fe Fe B Fe Fe B Fe Fe B Fe Fe B Fe Fe B Fe", "substrate_atoms": 42, "positions_from_the_learned_potential_A": [[-2.14, 4.87, 7.22], [-0.55, 1.19, 6.81], [-0.54, 3.68, 6.8], [-0.72, 2.44, 8.48], [-2.34, 3.59, 8.63], [-2.34, 1.29, 8.63], [-2.49, 0.0, 10.21], [-0.87, 1.25, 10.17], [-0.87, 3.63, 10.17], [-1.02, 2.44, 11.8], [-2.65, 3.66, 11.8], [-2.65, 1.22, 11.8], [-2.79, 0.0, 13.37], [-1.16, 1.22, 13.43], [-1.15, 3.65, 13.44], [-1.24, 2.46, 15.12], [-2.87, 3.57, 14.93], [-2.89, 1.24, 15.0], [-3.0, 4.74, 16.51], [-1.48, 1.14, 16.7], [-1.27, 3.69, 16.71], [-5.39, 4.87, 7.22], [-3.8, 1.19, 6.81], [-3.8, 3.68, 6.8], [-3.97, 2.44, 8.48], [-5.59, 3.59, 8.63], [-5.59, 1.29, 8.63], [-5.74, 0.0, 10.21], [-4.12, 1.25, 10.17], [-4.12, 3.63, 10.17], [-4.28, 2.44, 11.8], [-5.91, 3.66, 11.8], [-5.91, 1.22, 11.8], [-6.04, 4.87, 13.43], [-4.41, 1.23, 13.43], [-4.42, 3.65, 13.43], [-4.54, 2.43, 15.1], [-6.14, 3.7, 15.11], [-6.14, 1.23, 15.06], [-6.22, 0.21, 16.84], [-4.45, 1.22, 16.78], [-4.69, 3.67, 16.69], [-2.48, 3.48, 29.04], [-1.17, 1.86, 28.76], [-3.12, 1.04, 28.48], [-4.4, 2.67, 27.36], [-6.35, 1.86, 27.08], [-1.79, 2.67, 26.81], [-3.07, 1.04, 25.69], [-5.02, 1.86, 25.41], [-0.46, 1.04, 25.13], [-1.74, 2.67, 24.02], [-3.69, 1.86, 23.74], [-2.38, 0.23, 23.46], [-0.41, 1.04, 22.34], [-2.36, 1.86, 22.06], [-4.3, 1.04, 21.79], [-2.33, 0.23, 20.67], [-1.03, 1.86, 20.39], [-2.97, 2.67, 20.11], [-4.26, 1.04, 19.0], [-6.21, 1.86, 18.72], [-1.64, 1.04, 18.44], [-5.73, 1.04, 29.04], [-4.43, 4.29, 28.76], [-6.37, 3.48, 28.48], [-1.15, 0.23, 27.36], [-3.09, 4.29, 27.08], [-5.04, 0.23, 26.81], [-6.33, 3.48, 25.69], [-1.76, 4.29, 25.41], [-3.71, 3.48, 25.13], [-5.0, 0.23, 24.02], [-0.43, 4.29, 23.74], [-5.63, 2.67, 23.46], [-3.67, 3.48, 22.34], [-5.61, 4.29, 22.06], [-1.05, 3.48, 21.79], [-5.59, 2.67, 20.67], [-4.28, 4.29, 20.39], [-6.23, 0.23, 20.11], [-1.0, 3.48, 19.0], [-2.95, 4.29, 18.72], [-4.9, 3.48, 18.44]], "relaxed_positions_A": [[-2.14, 4.87, 7.22], [-0.55, 1.19, 6.81], [-0.54, 3.68, 6.8], [-0.72, 2.44, 8.48], [-2.34, 3.59, 8.63], [-2.34, 1.29, 8.63], [-2.49, 0.0, 10.21], [-0.87, 1.25, 10.17], [-0.87, 3.63, 10.17], [-1.02, 2.44, 11.8], [-2.65, 3.66, 11.8], [-2.65, 1.22, 11.8], [-2.82, -0.01, 13.38], [-1.18, 1.23, 13.45], [-1.17, 3.64, 13.45], [-1.28, 2.44, 15.14], [-2.9, 3.58, 14.98], [-2.9, 1.2, 15.05], [-2.99, 4.71, 16.6], [-1.47, 1.19, 16.75], [-1.25, 3.66, 16.76], [-5.39, 4.87, 7.22], [-3.8, 1.19, 6.81], [-3.8, 3.68, 6.8], [-3.97, 2.44, 8.48], [-5.59, 3.59, 8.63], [-5.59, 1.29, 8.63], [-5.74, 0.0, 10.21], [-4.12, 1.25, 10.17], [-4.12, 3.63, 10.17], [-4.28, 2.44, 11.8], [-5.91, 3.66, 11.8], [-5.91, 1.22, 11.8], [-6.08, 4.88, 13.44], [-4.43, 1.23, 13.43], [-4.44, 3.64, 13.44], [-4.57, 2.42, 15.12], [-6.16, 3.69, 15.13], [-6.17, 1.22, 15.13], [-6.2, 0.23, 16.93], [-4.46, 1.2, 16.72], [-4.68, 3.65, 16.72], [-2.47, 3.49, 28.97], [-1.16, 1.87, 28.69], [-3.11, 1.05, 28.41], [-4.39, 2.68, 27.3], [-6.34, 1.87, 27.02], [-1.78, 2.68, 26.74], [-3.06, 1.05, 25.62], [-5.01, 1.87, 25.34], [-0.45, 1.05, 25.07], [-1.73, 2.68, 23.95], [-3.68, 1.87, 23.67], [-2.37, 0.22, 23.43], [-0.42, 1.08, 22.26], [-2.42, 1.87, 22.12], [-4.32, 1.04, 21.73], [-2.28, 0.28, 20.7], [-0.94, 1.9, 20.27], [-2.93, 2.64, 20.13], [-4.29, 1.06, 18.9], [-6.25, 1.87, 18.83], [-1.7, 1.16, 18.48], [-5.72, 1.05, 28.97], [-4.42, 4.31, 28.69], [-6.36, 3.49, 28.41], [-1.14, 0.24, 27.3], [-3.08, 4.31, 27.02], [-5.03, 0.24, 26.74], [-6.32, 3.49, 25.62], [-1.75, 4.31, 25.34], [-3.7, 3.49, 25.07], [-4.99, 0.24, 23.95], [-0.42, 4.31, 23.67], [-5.63, 2.66, 23.43], [-3.68, 3.52, 22.28], [-5.67, 4.3, 22.08], [-1.05, 3.47, 21.73], [-5.55, 2.71, 20.64], [-4.21, 4.32, 20.31], [-6.21, 0.17, 20.06], [-1.03, 3.52, 18.79], [-2.96, 4.35, 18.93], [-4.77, 3.38, 18.44]], "largest_force_eV_per_A": 0.068}, "run_times": ["structure search with the learned potential PET-MAD and D3 (84 atoms): 151 s on 16 vCPUs (AMD EPYC).", "r²SCAN+rVV10 relaxation of a slab in our DFT code, 3 runs (42 to 84 atoms): 81 to 2,817 s each on 16 vCPUs (AMD EPYC, Intel Xeon).", "r²SCAN+rVV10 single point of a slab in our DFT code, 3 runs (42 to 84 atoms): 33 to 674 s each on 16 vCPUs (AMD EPYC)."]}